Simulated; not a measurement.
{"title": "Selective deposition: binding and first reactions of Mo(MeCp)(CO)₂(NO) [dicarbonyl(methylcyclopentadienyl)(nitrosyl)molybdenum] on bare C54-TiSi₂(001)", "notation": "A star marks what is bound to the surface. MeCp is methylcyclopentadienyl, CO is carbonyl and NO is nitrosyl.", "series": [{"series": "Selective deposition: Mo(MeCp)(CO)₂(NO) [dicarbonyl(methylcyclopentadienyl)(nitrosyl)molybdenum] on each surface", "what_changes": "the surface"}, {"series": "Selective deposition: each precursor on bare C54-TiSi₂(001)", "what_changes": "the precursor"}], "method": {"slab": "The slab was cut from the bulk crystal, with 4 atomic layers. The lowest 2 are held at the bulk's places. For this record DFT relaxed all but the 48 held atoms of the slab's 96 (Ti₃₂Si₆₄), in a periodic cell of 12.55 by 12.62 Å at 98° (1.57 nm²) that is 27.5 Å high.", "dft": "Plane-wave PAW DFT, with a cutoff of 540 eV (around which the plane waves fade out), a 3×3 mesh of k-points centred on Γ, Gaussian smearing of 0.2 eV and a dipole correction. Each gas is one molecule in a box, at the same cutoff. Structures were converged on r²SCAN+rVV10's own forces, to 0.03 eV/Å unless a doubt says otherwise, by our optimiser, in which a learned potential only chooses the next point. Each energy is then a single point with a search for lower electronic states, magnetic ones included. The values in optB88-vdW, rev-vdW-DF2 and RPBE are such single points on r²SCAN+rVV10's structures, and not those methods' own minima or saddles. RPBE has no dispersion term, so can put a state that dispersion binds, as it does a large adsorbed molecule, far too high.", "search_for_poses": "Poses of the whole molecule were proposed by the learned potential PET-MAD-S 1.6.0 and another learned potential, from 240 starts and by brief heating. DFT relaxed 7 of the lowest. The bound state is the lowest that stayed whole, of those and of the reactions' own starts, and a lower one may exist.", "search_for_reactions": "The sorts of reaction were chosen by rule, from the molecule's groups and the face's sites. Each was searched with the potential PET-MAD (PET-MAD-S 1.6, learned from r²SCAN without spin), with D3(BJ) added, from many docked starts at a few sites of each kind and from the lowest poses, by climbing from half-made bonds and by driving them. DFT followed the likeliest paths of the likeliest sorts, going by their tops and by how firmly their products are held. A product is its own path's, where one was joined, and a lower one may lie at another site. A saddle has a negative curvature in DFT, and was followed down on both sides. No barrier was searched for between the gas, the bound state and a path's own start. A lower path, or another reaction altogether, may exist.", "warnings": "The optimiser's points go through the program's interface for dynamics, which can warn of a trajectory's energy whenever the search jumps to an unrelated structure. A real change of electronic state at a given structure shows against its single point, and is then listed as a doubt.", "states": "All of these are r²SCAN+rVV10's, unless a key names another method. An atom's number is its place in the cell, and a bonded neighbour is any atom within about 1.3 times the sum of the covalent radii, which at a saddle can be a mere contact. Energies count from the surface before the step, with any arriving gas far away. An imaginary wavenumber is from DFT's curvature along a direction that the optimiser's model gave, so its size is a lower limit. Where a molecule has no bound empty level, its LUMO is a state of its box. A d band's centre is taken from 10 eV below the Fermi level to 5 eV above. The dipole is the whole cell's, and is positive where its positive end is on top. Lists of vibrations hold the other atoms still, and so can give a smaller imaginary one. Positions are those of the molecule and the atoms that hold it, with the vacuum along +z."}, "known_errors": ["This method's transition states missed our check against measurements: r²SCAN+rVV10 put 18 of 19, mostly of small molecules on silicon and metals, lower against the gas than experiments do, and was off by 0.38 eV on average (76% of their mean size, or 3.7 decades in a rate at 250 °C), and rev-vdW-DF2 by 0.30 eV (59%). A second check judged r²SCAN+rVV10's mean errors by pass marks that we fixed beforehand. Its measurements are mostly of small molecules, and its desorptions mostly of weakly bound ones, near 200 K. The 55 free-energy barriers to desorption from metals were 22% off, mostly too high, which passes, but is no better than guessing one value for all (rev-vdW-DF2 was 30% off, mostly too low, and misses). Without Au and Ag r²SCAN+rVV10's error is 32%, which would miss. The 31 on bare oxides and graphite were 18% off, which passes (rev-vdW-DF2 was 29% off, and misses). The 20 prefactors of desorption were 1.5 decades off, mostly too high, which only just passes, but is no better than guessing one value for all. The 16 free-energy barriers to a first reaction on metals were 26% off, mostly too low, which misses (rev-vdW-DF2 was 26% off, mostly too low, and misses). The 14 free-energy barriers to a layer's decomposition on metals were 51% off, mostly too high, which misses, and is no better than guessing one value for all (rev-vdW-DF2 was 50% off, and misses). The worst was four times too high, in a perfect layer that left its fragments no free site, and 3 more layers gave no value. The 10 chances that a precursor reacts at a collision were 4.2 decades off, too high in 8, which misses, and is no better than guessing one value for all (rev-vdW-DF2 was 4.0 decades off, too high in 8, and misses). About half of those references are our estimates from the dose that saturates a face, whereas the calculation is for its best site. The 12 chances that H₂ or CH₄ reacts at a collision with a metal were 1.6 decades off, too high in 12, which passes (rev-vdW-DF2 was 1.0 decades off, too high in 10, and passes). The 43 full layers' densities were 27% off, which misses. On metals the outcome was right for 42 of 43 molecules that react on heating, and 18 of 27 that leave whole, which misses. Another 5 of its slowest cases hadn't ended. No rate was checked for a precursor of Mo, Ru or Hf, on a native oxide, or for any precursor on a layer.", "In r²SCAN+rVV10, 39 bound states moved by 0.02 eV on average (1% of the binding), and by 0.2 eV at most. The tops of 34 fastest reactions moved by 0.11 eV (11% of the barrier): four were lower by 0.1 to 0.5 eV, and three were higher, the worst by 0.8 and 1.2 eV. Once a slower reaction's top fell by 0.5 eV, which made it the fastest. Both searches share their potentials and their rules for sites, so they can miss the same path.", "Outside the rates, energies are electronic ones, extrapolated to no smearing, with no zero-point, thermal or entropy terms and no spin–orbit coupling. They hold for this slab and coverage, and the slab's size wasn't varied for this case.", "The face is one ideal slab, without steps, defects or impurities other than any that its description names, and it carries one such molecule in each cell.", "These are calculated steps on ideal slabs, and no forecast of whether or where a film grows, even where the methods agree. A rule that we built on such steps called 22 of 50 published cases of selective deposition rightly (44%), where always saying “no selectivity” gets 25.", "The TiSi₂(001) slab isn't in its lowest form. The values here count from the slab as it was prepared, unless they say otherwise. We didn't test whether a state has taken a lower form."], "doubts": ["Some of these results are doubtful; see the notes after them."], "binding": {"value": {"quantity": "adsorption energy, which is negative where it binds. With its sign turned it's the barrier to desorption, if none lies in the way of adsorption", "eV": {"r²SCAN+rVV10": -4.6, "optB88-vdW": -4.21, "rev-vdW-DF2": -4.21, "RPBE": -1.58}, "agreement": "The slab's 3 methods with dispersion agree on the sign, and span 0.39 eV, or 8% of r²SCAN+rVV10's value. RPBE, without dispersion, has the same sign as r²SCAN+rVV10."}, "relaxed_poses_above_the_lowest_in_r²SCAN+rVV10_eV": "0.00 (it reacted), 1.07 (it reacted), 2.72, 2.73, 2.77, 2.77, 3.04. These are the relaxations' own energies, before any search for a lower magnetic state.", "held_by": "3 bonds between its O and the face's Ti, 1 bond between its N and the face's Si, 1 bond between its Mo and the face's Si, 1 bond between its N and the face's Ti, 1 bond between its O and the face's Si, 2 bonds between its C and the face's Si and 2 bonds between its C and the face's Ti", "shortest_distances_Å": {"its O to the face's Ti": 1.89, "its N to the face's Si": 1.79, "its Mo to the face's Si": 2.52}, "its_most_stretched_bond": "N–O, by 26%", "states": {"the surface alone": {"bonded_neighbours_Å": {"Ti77": "8 Si at 2.51 to 2.86", "Si90": "Si66 2.43, Si86 2.51, Si81 2.72, Ti73 2.58, Ti56 2.60, Ti74 2.78, Ti80 2.86"}, "bader_charges_e": {"Ti77": 1.23, "Si90": -0.66}, "work_function_eV": 3.84, "d_band_centres_from_the_fermi_level_eV": {"Ti77": 0.67}, "dipole_e_Å": 0.05}, "the free molecule": {"bonded_neighbours_Å": {"Mo97": "N115 1.81, C113 1.98, C111 1.98, C102 2.35, C103 2.36, C101 2.37, C98 2.38, C99 2.40", "O114": "C113 1.15", "N115": "O116 1.17, Mo97 1.81"}, "bader_charges_e": {"Mo97": 1.51, "O114": -1.19, "N115": -0.05}, "homo_lumo_gap_eV": {"r²SCAN+rVV10": 2.92}}, "the bound molecule": {"bonded_neighbours_Å": {"Ti77": "O114 1.89, C113 2.21, 8 Si at 2.60 to 3.07", "Si90": "N115 1.79, Si86 2.44, Si66 2.53, Si88 2.89, Ti56 2.57, Ti80 2.63, Ti73 2.77", "Mo97": "C111 1.89, C113 2.17, C102 2.34, C101 2.35, C103 2.36, C98 2.39, C99 2.41, N115 2.10, Si81 2.52", "O114": "C113 1.36, Ti77 1.89", "N115": "O116 1.48, Si90 1.79, Ti74 2.09, Mo97 2.10"}, "bader_charges_e": {"Ti77": 1.47, "Si90": 0.26, "Mo97": 1.38, "O114": -1.12, "N115": -1.12, "sum over the atoms from the gas": -3.94}, "work_function_eV": 3.73, "dipole_e_Å": 0.13}}, "vibrations": {"method": "r²SCAN+rVV10, harmonic, with imaginary wavenumbers written as negative", "moving_atoms": "C8H7MoNO3Si4", "zero_point_energy_less_the_reactants_eV": -0.0, "wavenumbers_per_cm": [3241, 3231, 3221, 3212, 3121, 3072, 3013, 1590, 1505, 1483, 1476, 1420, 1416, 1392, 1364, 1253, 1246, 1087, 1057, 1044, 1039, 1032, 993, 938, 918, 859, 847, 823, 818, 803, 690, 658, 641, 619, 615, 562, 550, 539, 537, 495, 480, 459, 439, 399, 387, 357, 350, 339, 331, 315, 308, 290, 275, 258, 251, 245, 235, 233, 212, 207, 181, 179, 177, 150, 139, 130, 126, 110, 93, 65, 46, 34]}, "positions_Å": "Ti56 1.77 -1.60 10.30; Si66 0.96 1.01 10.32; Ti73 0.47 2.34 12.50; Ti74 3.94 -0.85 12.46; Ti77 5.00 3.96 12.47; Ti80 -0.60 -2.45 12.33; Si81 3.33 1.87 12.40; Si86 -1.39 0.06 12.44; Si88 2.20 -3.01 12.43; Si90 1.01 -0.38 12.44; Si94 5.98 1.06 12.75; Mo97 3.30 0.91 14.72; C98 4.56 -0.44 16.23; C99 4.99 0.90 16.45; C100 6.38 1.40 16.34; C101 3.85 1.64 16.89; C102 2.75 0.74 17.00; C103 3.19 -0.54 16.58; H104 5.19 -1.25 15.88; H105 6.95 0.83 15.60; H106 6.89 1.29 17.30; H107 6.41 2.45 16.06; H108 3.85 2.69 17.13; H109 1.75 0.99 17.32; H110 2.58 -1.42 16.49; C111 1.72 1.94 14.58; O112 0.61 2.45 14.62; C113 4.76 2.19 13.77; O114 5.11 3.41 14.27; N115 2.27 -0.59 13.68; O116 2.79 -1.96 13.80"}, "reactions": [{"sort": "scission of its N–O bond", "equation": "Mo(MeCp)(CO)₂(NO) → O* + C₈H₇MoNO₂*", "reacting_bonds": {"where_the_path's_search_began": "with the molecule's N brought to a Si atom bonded to two Si and four Ti, and its O to a Ti atom bonded to eight Si and two Ti", "bonds_to_break": ["N115–O116"], "pairs_that_the_search_drew_together": ["N115–Si93", "O116–Ti73"]}, "outcome": "One saddle was found on the path. The product has a lower form, which a learned potential found and DFT relaxed, and the way to it wasn't calculated. The reaction energy is that form's.", "doubts": ["Some of these results are doubtful; see the notes after them."], "values": [{"quantity": "barrier, from the bound molecule to the highest saddle", "eV": {"r²SCAN+rVV10": 0.16, "optB88-vdW": 0.09, "rev-vdW-DF2": 0.13, "RPBE": 0.16}, "agreement": "The slab's 3 methods with dispersion span 0.07 eV, or 44% of r²SCAN+rVV10's value."}, {"quantity": "energy of the highest saddle, from the reactants apart", "eV": {"r²SCAN+rVV10": -4.44, "optB88-vdW": -4.13, "rev-vdW-DF2": -4.08, "RPBE": -1.43}, "agreement": "The slab's 3 methods with dispersion agree on the sign, and span 0.36 eV, or 8% of r²SCAN+rVV10's value. RPBE, without dispersion, has the same sign as r²SCAN+rVV10."}, {"quantity": "reaction energy with all the products on the surface, from the reactants apart", "eV": {"r²SCAN+rVV10": -7.33, "optB88-vdW": -6.89, "rev-vdW-DF2": -6.78, "RPBE": -4.03}, "agreement": "The slab's 3 methods with dispersion agree on the sign, and span 0.55 eV, or 8% of r²SCAN+rVV10's value. RPBE, without dispersion, has the same sign as r²SCAN+rVV10."}], "notes": ["In the potential, 6 of the 15 paths that were found reached the product with no saddle."], "states": [{"state": "the path's start", "is": "a minimum", "energy_eV": -4.56, "lengths_Å": {"N115–O116": 1.46, "N115–Si93": 1.82, "O116–Ti73": 2.07}, "bonded_neighbours_Å": {"Ti73": "N115 2.05, O116 2.07, Si57 2.51, Si66 2.59, Si90 2.71, Si89 2.86, Si81 2.95, Si86 3.01", "Si93": "N115 1.82, Si69 2.48, Si87 2.62, Si83 2.84, Ti79 2.57, Ti49 2.61, Ti77 2.88", "N115": "O116 1.46, Si93 1.82, Ti73 2.05, Mo97 2.06", "O116": "N115 1.46, Si83 1.84, Ti73 2.07"}, "bader_charges_e": {"Ti73": 1.35, "Si93": 0.24, "N115": -1.08, "O116": -0.99, "sum over the atoms from the gas": -4.01}, "work_function_eV": 3.83, "dipole_e_Å": 0.04, "other_bonds_since_the_reactants": "Ti73–N115, Ti74–C113, Ti74–O114, Ti77–C111, Ti77–O112, Si81–Mo97, Si81–C111, Si81–C113 and 2 more formed, and Si81–Si93 parted"}, {"state": "the saddle", "is": "a saddle", "energy_eV": -4.44, "lengths_Å": {"N115–O116": 1.73, "N115–Si93": 1.8, "O116–Ti73": 2.03}, "imaginary_wavenumber_per_cm": 420, "bonded_neighbours_Å": {"Ti73": "O116 2.03, N115 2.10, Si57 2.51, Si66 2.59, Si90 2.72, Si81 2.92, Si89 2.95, Si86 3.05", "Si93": "N115 1.80, Si69 2.50, Si87 2.61, Si83 2.80, Ti79 2.57, Ti49 2.63, Ti77 2.88", "N115": "O116 1.73, Si93 1.80, Mo97 2.00, Ti73 2.10", "O116": "N115 1.73, Si83 1.75, Ti73 2.03"}, "bader_charges_e": {"Ti73": 1.37, "Si93": 0.27, "N115": -1.23, "O116": -1.13, "sum over the atoms from the gas": -4.21}, "work_function_eV": 3.84, "dipole_e_Å": 0.04, "other_bonds_since_the_reactants": "Ti74–C113, Ti74–O114, Ti77–C111, Ti77–O112, Si81–Mo97, Si81–C111, Si81–C113, Si83–O116 and 1 more formed, and Si81–Si93 parted"}, {"state": "the path's end", "is": "a minimum", "energy_eV": -6.85, "lengths_Å": {"N115–O116": 3.07, "N115–Si93": 1.76, "O116–Ti73": 2.96}, "bonded_neighbours_Å": {"Ti73": "N115 1.91, 8 Si at 2.50 to 3.02", "Si93": "N115 1.76, Si69 2.56, Si83 2.60, Si87 2.78, Ti79 2.63, Ti49 2.64, Ti73 2.71, Ti77 2.98", "N115": "Si93 1.76, Ti73 1.91, Mo97 2.04", "O116": "Si83 1.75, Si89 1.77, Ti75 2.15"}, "bader_charges_e": {"Ti73": 1.35, "Si93": 0.45, "N115": -1.72, "O116": -1.66, "sum over the atoms from the gas": -5.26}, "work_function_eV": 3.87, "dipole_e_Å": 0.0, "other_bonds_since_the_reactants": "Ti73–N115, Ti74–C113, Ti74–O114, Ti75–O116, Ti77–C111, Ti77–O112, Si81–Mo97, Si81–C111 and 4 more formed, and Si81–Si93 parted"}, {"state": "the settled product", "bonded_neighbours_Å": {"Ti73": "N115 1.99, Si57 2.43, Si66 2.48, Si90 2.67, Si83 2.77, Si81 2.86, Si86 2.91, Si89 2.95", "Si93": "N115 1.85, Si69 2.49, Si87 2.67, Si81 2.87, Ti49 2.55, Ti77 2.69, Ti79 2.75", "N115": "Si83 1.78, Si93 1.85, Ti73 1.99, Mo97 2.14", "O116": "Si83 1.74, Si89 1.80, Ti75 2.13"}, "bader_charges_e": {"Ti73": 1.27, "Si93": 0.31, "N115": -2.09, "O116": -1.66}, "work_function_eV": 3.79, "dipole_e_Å": 0.07}], "vibrations_at_its_top": {"method": "r²SCAN+rVV10, harmonic, with imaginary wavenumbers written as negative", "moving_atoms": "C8H7MoNO3Si4", "zero_point_energy_less_the_reactants_eV": -0.05, "wavenumbers_per_cm": [3239, 3229, 3219, 3206, 3108, 3063, 3004, 1546, 1505, 1484, 1471, 1419, 1412, 1388, 1362, 1253, 1247, 1084, 1056, 1041, 1039, 1011, 994, 940, 908, 857, 842, 817, 798, 762, 702, 639, 628, 620, 612, 569, 553, 511, 492, 469, 455, 416, 383, 354, 347, 346, 329, 324, 312, 295, 281, 274, 264, 258, 244, 237, 233, 214, 201, 199, 188, 177, 170, 154, 142, 127, 119, 104, 60, 44, 39, -417]}, "positions_Å": {"the saddle": "Ti49 2.71 3.13 10.38; Si69 1.84 5.74 10.24; Ti73 0.46 2.46 12.42; Ti74 4.09 -0.80 12.49; Ti77 4.97 3.90 12.50; Ti79 1.34 7.06 12.34; Si81 3.27 1.73 12.54; Si83 -0.52 5.31 12.72; Si87 4.04 6.48 12.41; Si90 1.03 -0.19 12.57; Si93 2.19 4.64 12.46; Mo97 2.12 2.02 14.80; C98 0.21 1.55 16.19; C99 1.09 0.44 16.37; C100 0.76 -0.99 16.11; C101 2.30 0.94 16.91; C102 2.16 2.35 17.11; C103 0.86 2.72 16.67; H104 -0.79 1.50 15.79; H105 -0.03 -1.07 15.36; H106 0.39 -1.45 17.02; H107 1.63 -1.54 15.77; H108 3.18 0.36 17.14; H109 2.90 3.02 17.52; H110 0.46 3.72 16.63; C111 3.78 2.88 14.60; O112 4.76 3.63 14.56; C113 2.51 0.19 13.70; O114 3.34 -0.76 14.23; N115 1.51 3.64 13.79; O116 -0.20 3.90 13.70", "the settled product": "Ti49 2.73 3.10 10.31; Si69 1.84 5.70 10.28; Ti73 0.48 2.38 12.24; Ti74 4.09 -0.77 12.56; Ti75 -3.21 5.46 12.33; Ti77 4.97 3.90 12.55; Ti79 1.28 7.04 12.37; Si81 3.26 1.79 12.49; Si83 -0.16 4.99 12.90; Si87 4.00 6.61 12.49; Si89 -2.42 2.93 12.38; Si90 1.07 -0.21 12.56; Si93 2.35 4.51 12.40; Mo97 2.05 2.31 14.66; C98 0.24 1.99 16.16; C99 1.11 0.87 16.32; C100 0.73 -0.56 16.15; C101 2.36 1.37 16.79; C102 2.24 2.78 16.95; C103 0.94 3.16 16.56; H104 -0.78 1.94 15.81; H105 0.39 -0.96 17.11; H106 1.58 -1.15 15.82; H107 -0.08 -0.67 15.43; H108 3.23 0.77 16.99; H109 3.02 3.45 17.29; H110 0.55 4.17 16.52; C111 3.77 3.09 14.49; O112 4.88 3.63 14.61; C113 2.50 0.34 13.69; O114 3.34 -0.57 14.29; N115 1.04 3.81 13.50; O116 -1.71 4.30 13.30"}, "notes_on_the_results": {"doubts": ["By the path's start, Si81–Si93 parted too. The energies include that."]}}], "other_sorts_that_were_searched": [{"sort": "scission of its Mo–NO bond", "equation": "Mo(MeCp)(CO)₂(NO) → Mo(MeCp)(CO)₂* + NO*", "outcome": "DFT followed it, but its top, its product or its rate was unsound, so its values are left out. As calculated it wasn't clearly faster than those that are given, though it might be."}, {"sort": "scission of its Mo–CO bond", "equation": "Mo(MeCp)(CO)₂(NO) → Mo(MeCp)(CO)(NO)* + CO*", "outcome": "The potential ranked it behind those above, so DFT didn't follow it."}, {"sort": "scission of one of its C–H bonds", "equation": "Mo(MeCp)(CO)₂(NO) → C₈H₆MoNO₃* + H*, by C–H scission", "outcome": "The potential ranked it behind those above, so DFT didn't follow it."}], "rates": {"about": "Rates are by transition-state theory, from each named method's energies on r²SCAN+rVV10's structures, with a value for each temperature. The spread is the range of the methods' logarithms. rev-vdW-DF2 and optB88-vdW are close kin, so their agreement shows little. Gases are ideal, with their translation, rigid rotation, symmetry number and spin. Calculated vibrations are r²SCAN+rVV10's harmonic ones, of the whole molecule and of the surface's light atoms that it engages. A small imaginary one counts as real, and any under 50 cm⁻¹ is raised to that. Every site is taken to cover 0.2 nm², to match the calculated one, to ignore its neighbours and to trap each molecule that strikes it while it's empty. Desorption follows from that by detailed balance. “At once” marks a constant over kT/h, about 10¹³ s⁻¹, where this theory fails and no spread is given. A reaction's rate is how fast an unreacted site is converted for good, if that were its only reaction. A product can fall back until its by-product leaves, or until a further step uses it up, which is assumed to take a second. Only the time that a site spends unreacted is counted, so a rate can exceed that step's. The rate includes the wait for a molecule, so it can't exceed the collisions, and methods that all reach that limit may still differ on the barrier. Tunnelling, other conformers and a weakly bound molecule's free gliding are left out, so the spread isn't the whole error. These are single steps on an ideal face, and not rates of growth.", "celsius": [150, 250, 350, 450], "gas_pressure_Pa": 10, "log10_collisions_with_a_site_per_second": [4.2, 4.2, 4.1, 4.1], "the_whole_molecule": {"vibrations": "calculated", "entropy_of_adsorption_J_per_mol_K_at_250_C_and_1_bar": -273, "desorption": {"log10_prefactor_per_second_at_250_C": 22.2, "arrhenius_activation_energy_eV_at_250_C": {"r²SCAN+rVV10": 4.59, "rev-vdW-DF2": 4.2, "optB88-vdW": 4.2}, "log10_rate_constant_per_second": {"r²SCAN+rVV10": [-32.5, -22.0, -14.9, -9.8], "rev-vdW-DF2": [-27.9, -18.3, -11.8, -7.2], "optB88-vdW": [-27.9, -18.3, -11.8, -7.2], "spread": [4.6, 3.7, 3.1, 2.6]}}, "log10_share_of_sites_taken_if_it_did_not_react": {"r²SCAN+rVV10": [0.0, 0.0, 0.0, 0.0], "rev-vdW-DF2": [0.0, 0.0, 0.0, 0.0], "optB88-vdW": [0.0, 0.0, 0.0, 0.0], "spread": [0.0, 0.0, 0.0, 0.0]}}, "reactions": [{"equation": "Mo(MeCp)(CO)₂(NO) → O* + C₈H₇MoNO₂*", "vibrations": "calculated", "over_its_transition_state_from_the_bound_molecule": {"log10_prefactor_per_second_at_250_C": 12.9, "arrhenius_activation_energy_eV_at_250_C": {"r²SCAN+rVV10": 0.14, "rev-vdW-DF2": 0.11, "optB88-vdW": 0.07}, "log10_rate_constant_per_second": {"r²SCAN+rVV10": [11.2, 11.5, 11.7, 11.9], "rev-vdW-DF2": [11.6, 11.8, 12.0, 12.1], "optB88-vdW": [12.1, 12.2, 12.4, 12.4], "spread": [0.9, 0.7, 0.7, 0.5]}}, "log10_reverse_rate_constant_per_second": {"r²SCAN+rVV10": [-21.1, -14.5, -10.1, -6.8], "rev-vdW-DF2": [-18.8, -12.7, -8.5, -5.5], "optB88-vdW": [-19.5, -13.2, -9.0, -5.9], "spread": [2.3, 1.8, 1.6, 1.3]}, "log10_chance_that_a_colliding_molecule_reacts_before_it_leaves": {"r²SCAN+rVV10": [0.0, 0.0, 0.0, 0.0], "rev-vdW-DF2": [0.0, 0.0, 0.0, 0.0], "optB88-vdW": [0.0, 0.0, 0.0, 0.0], "spread": [0.0, 0.0, 0.0, 0.0]}, "log10_rate_per_site_per_second": {"r²SCAN+rVV10": [4.2, 4.2, 4.1, 4.1], "rev-vdW-DF2": [4.2, 4.2, 4.1, 4.1], "optB88-vdW": [4.2, 4.2, 4.1, 4.1], "spread": [0.0, 0.0, 0.0, 0.0]}}]}, "notes_on_the_results": {"doubts": ["This four-layer slab takes a slight (2×1) distortion, which is calculated and not a measured one.", "The bound molecule has a bond far longer than in the gas (N–O, by 26%), so it's only loosely called whole."]}, "run_times": ["placing of the adsorbate's starts, by geometry alone: 5 s on 4 vCPUs (Intel Xeon).", "relaxations with a learned potential, and not DFT, 2 runs (116 atoms): 3 to 21 s each on one shared H100.", "anneals by molecular dynamics, and relaxations with a learned potential, and not DFT, 3 runs (116 atoms): 25 to 84 s each on one shared H100.", "search for poses with the learned potential PET-MAD-S 1.6.0 and D3 (116 atoms): 1,140 s on 16 vCPUs (AMD EPYC).", "r²SCAN+rVV10 relaxation, with the learned potential PET-MAD choosing the steps, 10 runs (96 to 116 atoms): 240 to 1,401 s each on 16 vCPUs (AMD EPYC, Intel Xeon).", "r²SCAN+rVV10 single point, with a search for lower electronic states, 7 runs (96 to 116 atoms): 1,189 to 3,487 s each on 16 vCPUs (AMD EPYC, Intel Xeon).", "r²SCAN+rVV10 relaxation of a molecule in the DFT code, with the learned potential PET-MAD choosing the steps (20 atoms): 102 s on 16 vCPUs (Intel Xeon).", "r²SCAN+rVV10 single point of a molecule in the DFT code, with a search for lower electronic states (20 atoms): 65 s on 16 vCPUs (AMD EPYC).", "search for the step's paths with the learned potential PET-MAD and D3(BJ), 4 runs (116 atoms): 2,609 to 3,369 s each on 32 vCPUs (AMD EPYC, Intel Xeon).", "r²SCAN+rVV10 search for saddles and their ends in the DFT code, with the learned potential PET-MAD choosing the steps, 2 runs (116 atoms): 22,857 to 54,216 s each on 32 vCPUs (Intel Xeon).", "a run of the DFT code that needed more memory (116 atoms): 540 s on 16 vCPUs (AMD EPYC).", "r²SCAN+rVV10 single point, with a search for lower electronic states (116 atoms): 3,514 s on 32 vCPUs (Intel Xeon).", "rev-vdW-DF2 single point, with a search for lower electronic states, 5 runs (96 to 116 atoms): 529 to 1,017 s each on 16 vCPUs (AMD EPYC, Intel Xeon).", "optB88-vdW single point, with a search for lower electronic states, 5 runs (96 to 116 atoms): 479 to 2,329 s each on 16 vCPUs (AMD EPYC, Intel Xeon).", "RPBE single point, with a search for lower electronic states, 5 runs (96 to 116 atoms): 598 to 1,551 s each on 16 vCPUs (AMD EPYC, Intel Xeon).", "rev-vdW-DF2 single point of a molecule in the DFT code, with a search for lower electronic states (20 atoms): 19 s on 16 vCPUs (AMD EPYC).", "optB88-vdW single point of a molecule in the DFT code, with a search for lower electronic states (20 atoms): 22 s on 16 vCPUs (AMD EPYC).", "RPBE single point of a molecule in the DFT code, with a search for lower electronic states (20 atoms): 14 s on 16 vCPUs (AMD EPYC).", "rev-vdW-DF2 single points on 3 structures in the DFT code, with a search for lower electronic states (116 atoms): 1,419 s on 16 vCPUs (AMD EPYC).", "optB88-vdW single points on 3 structures in the DFT code, with a search for lower electronic states (116 atoms): 5,179 s on 16 vCPUs (Intel Xeon).", "RPBE single points on 3 structures in the DFT code, with a search for lower electronic states (116 atoms): 4,043 s on 16 vCPUs (Intel Xeon).", "search for the lowest product with the learned potential PET-MAD and D3(BJ) (116 atoms): 487 s on 16 vCPUs (Intel Xeon).", "r²SCAN+rVV10 search near a path's top in the DFT code, with the learned potential PET-MAD choosing the steps (116 atoms): 3,061 s on 16 vCPUs (AMD EPYC).", "r²SCAN+rVV10 force constants by finite differences in the DFT code, 19 runs (20 to 116 atoms): 604 to 4,799 s each on 16 vCPUs (AMD EPYC, Intel Xeon)."]}